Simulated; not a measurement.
{"fragment": "CHCHCCCHCHCC", "formula": "C8H4", "face": "Rh(100)", "about": "Part of a network of reactions for the thermal atomic layer deposition of Rh on itself. The slab was cut from the crystal at rev-vdW-DF2's lattice (a = 3.811 Å), and is 7.6 Å thick, with its lowest 60% of atoms held. In rev-vdW-DF2 its surface energy is 14% above that of the lowest face that was tried, (111). In rev-vdW-DF2's tests of this slab with Cl, CO and an adatom, a finer k-mesh than the energies' moved an energy of adsorption by up to 0.01 eV (0.6%), a wider cell (where the site was the same) by 0.007 eV (0.4%), and more held layers by 0.02 eV (1.1%), where the percentages are of those energies' mean size.", "method": "Plane-wave PAW DFT. rev-vdW-DF2 made the structures and vibrations, from starts that learned potentials proposed, and r²SCAN+rVV10, optB88-vdW and RPBE are single points on those structures. optB88-vdW is close kin to rev-vdW-DF2, so their agreement shows little, and RPBE has no dispersion, so it binds large fragments too weakly. A star marks what is adsorbed. Each fragment is alone in its cell on a clean face, where a film that grows is crowded and rough. Energies are electronic, with no zero-point energy unless they say so. The slab is Rh80, with its lowest 48 atoms held, in a cell of 1.16 nm² by 25 Å, with a dipole correction. Its k-mesh is 2×2 shifted for structures and 3×3 for energies, which are extrapolated from a Gaussian smearing of 0.2 eV. Each energy had a search for lower electronic states. rev-vdW-DF2's also tested for a magnet, and the other methods have spin only where it found one. Free molecules and solids were relaxed in rev-vdW-DF2 too, in cells and meshes of their own, and each method has one cutoff for them and the slab. Atoms count as bonded within 1.22 times the sum of their covalent radii plus 0.1 Å, and hollows of different stacking aren't told apart. Wavenumbers are with the slab held still, so by the reduced mass the stretch of a bond to one of its atoms is too low, by up to about half where that atom is much the lighter.", "search": "The learned potential PET-MAD relaxed 112 starts, which were made by docking it at random sites. It then tried 96 changes to the lowest. Another learned potential relaxed 144 more starts. DFT relaxed 5 of the proposed structures.", "known_errors": ["Against 9 binding energies of H, O and small molecules on Ru, Rh and Ir, derived from measurements, the mean absolute error was 0.33 eV (29% of the mean size) in rev-vdW-DF2, 0.49 (43%) in r²SCAN+rVV10, 0.33 (29%) in optB88-vdW and 0.29 (25%) in RPBE. In rev-vdW-DF2, all of them were too strong. RPBE's error is mostly that of NH₃ and two alkanes, which it binds too weakly or not at all. In rev-vdW-DF2, 7 differences between them of over 0.2 eV (0.61 on average) were 25% off, and 100% had the right sign. So rev-vdW-DF2 missed our pass mark (0.2 eV and 25%, with differences under 50% off and 85% right in sign). Trends between faces are barely tested. No measured case had a halogen, a precursor or a large ligand, or was on Mo or a compound.", "A random 75 early fragments were searched again, about three times as hard and from another seed. In rev-vdW-DF2 that found a state over 0.1 eV lower (3% of a mean formation energy) in 6 of them, by at most 0.8 eV. The larger ones among them had had about 50 to 65 starts on PET-MAD, where later ones have 112."], "first_starts_that_became_something_else_on_PET-MAD": {"cyclo[CCCHCHCCCHCH]*": 4, "cyclo[CCCH(CHCC)CHCH]*": 2, "CCHCHCCHCHCC*": 2, "cyclo[C(C)CHCHCCCHCH]*": 2, "others": 10}, "formation_energy_eV": {"reaction": "8 CH4(g) → CHCHCCCHCHCC* + 14 H2(g)", "rev-vdW-DF2": 7.54, "r²SCAN+rVV10": 8.35, "optB88-vdW": 7.75, "RPBE": 10.33, "range": "2.79 eV, 33% of their mean size (0.81 eV without RPBE)", "signs": "agree"}, "in_rev-vdW-DF2": {"bonded": "C to 4 Rh; C to 2 Rh (×4); C to 1 Rh", "bonds_to_the_slab_Å": {"C1–Rh(s)": [2.0, 2.05, 2.24, 2.36], "C2–Rh(s)": [2.06, 2.12], "C7–Rh(s)": [2.09, 2.13], "C8–Rh(s)": [1.99, 2.1], "C9–Rh(s)": [2.27], "C11–Rh(s)": [2.06, 2.09]}, "own_bonds_Å": {"C1–C2": 1.38, "C2–C3": 1.43, "C3–C5": 1.37, "C5–C7": 1.45, "C7–C8": 1.44, "C8–C9": 1.43, "C9–C11": 1.46}, "bader_charge_e": -0.97, "bader_charges_e": {"C1": -0.31, "C2": -0.24, "C3": 0.03, "C5": 0.0, "C7": -0.17, "C8": -0.21, "C9": -0.05, "C11": -0.23}, "work_function_eV": {"clean": 5.37, "with_it": 4.67}, "d_band_centre_of_the_bonded_atoms_when_clean_eV": -1.69, "largest_move_of_a_slab_atom_Å": 0.16, "wavenumbers_cm-1": "123 169 236 248 262 341 343 353 370 394 423 434 470 516 536 628 676 716 733 840 861 886 924 1007 1101 1116 1141 1236 1310 1372 1453 1466 2929 2973 3053 3078", "poses_and_their_eV_above_it_on_the_structures_mesh": [["C to 4 Rh; C to 2 Rh (×4); C to 1 Rh", 0.0], ["C to 4 Rh; C to 2 Rh (×4); C to 1 Rh", 0.19], ["C to 4 Rh; C to 2 Rh (×4); C to 1 Rh (×3)", 0.24], ["C to 4 Rh; C to 2 Rh (×4); C to 1 Rh", 0.36], ["C to 4 Rh; C to 2 Rh (×4); C to 1 Rh", 0.4]], "structure_Å": "C1 0.00 0.00 1.05; C2 -1.23 -0.15 1.65; C3 -2.00 -0.39 2.83; H4 -1.88 0.23 3.72; C5 -2.87 -1.45 2.77; H6 -3.48 -1.74 3.63; C7 -2.92 -2.23 1.55; C8 -3.03 -3.65 1.39; C9 -2.46 -4.83 1.99; H10 -1.83 -4.73 2.88; C11 -2.85 -6.18 1.59; H12 -2.76 -6.94 2.39; Rh(s) -1.59 -1.48 0.12; Rh(s) -1.58 1.26 0.10; Rh(s) 1.13 -1.40 0.08; Rh(s) 1.16 1.30 0.08; Rh(s) -4.26 -1.44 0.09; Rh(s) -4.36 -4.08 -0.02; Rh(s) -1.48 -4.14 0.06; Rh(s) -4.20 -6.74 0.13; Rh(s) -1.56 -6.81 0.06"}, "run_times": ["a search for a fragment's poses with the learned potential PET-MAD (92 atoms): 876 s on 16 vCPUs (AMD EPYC).", "relaxations with a learned potential, and not DFT (92 atoms): 23 s on one shared H100.", "rev-vdW-DF2 relaxation of a slab, 6 runs (80 to 92 atoms): 67 to 167 s each on 16 vCPUs (AMD EPYC, Intel Xeon).", "rev-vdW-DF2 single point on a slab, with a search for lower electronic states, 3 runs (80 to 92 atoms): 36 to 837 s each on 16 vCPUs (AMD EPYC, Intel Xeon).", "r²SCAN+rVV10 single point on a slab, with a search for lower electronic states, 2 runs (80 to 92 atoms): 157 to 300 s each on 16 vCPUs (AMD EPYC, Intel Xeon).", "optB88-vdW single point on a slab, with a search for lower electronic states, 2 runs (80 to 92 atoms): 84 to 129 s each on 16 vCPUs (Intel Xeon).", "RPBE single point on a slab, with a search for lower electronic states, 2 runs (80 to 92 atoms): 97 to 153 s each on 16 vCPUs (Intel Xeon).", "rev-vdW-DF2 force constants of an adsorbate by finite differences in the DFT code, 2 runs (92 atoms): 883 to 933 s each on 16 vCPUs (AMD EPYC)."]}